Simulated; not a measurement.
{"formula": "SrF2", "space_group": "Fm-3m", "property": "relaxed structure and ground state", "method": {"name": "LDA", "program": "dft", "in_general": "The crystal is relaxed with density functional theory in a plane-wave PAW code, using LDA, the local density approximation, with spin. DFT starts from a learned potential's guess (PET-MAD or PET-OMat) where that lies near the starting structure, and from the starting structure too where the guess goes far. A few collinear magnetic orders are tried wherever a moment survives, and the relaxation keeps the starting symmetry unless such an order lowers it. All this is at 0 K, for perfectly ordered crystals, without zero-point energy, spin–orbit coupling, a Hubbard U or long-range dispersion forces.", "caveats": ["Its PAW files were made for PBE, and in tests two programs' LDA formation energies typically differed by 0.01 eV per atom, and by 0.02 in oxides."]}, "structure": {"cell": {"a": 5.664}, "sites": [["Sr", "4a", 0, 0, 0], ["F", "8c", 0.25, 0.25, 0.25]], "relaxed_in": "LDA", "starting_structure": "a measured one from the Crystallography Open Database", "before_relaxation": {"space_group": "Fm-3m", "cell": {"a": 5.8}, "sites": [["Sr", "4a", 0, 0, 0], ["F", "8c", 0.25, 0.25, 0.25]]}}, "values": {"volume_Å3_per_atom": 15.14, "density_g_per_cm3": 4.59, "formation_energy_eV_per_atom": -4.199, "band_gap_eV": 6.96, "least_direct_gap_eV": 7.05, "magnetic_order": "none"}, "measured": ["Measured at an unlisted temperature: a = 5.800 Å (Wyckoff, Crystal Structures, volume 1, 1963; COD 9009043). The relaxed volume is 6.9% smaller."], "notes_on_the_results": {"notes": ["Relaxed SrF₂: space group Fm-3m, 3 atoms in the primitive cell, 15.14 Å³ per atom, 4.59 g/cm³", "Neighbours: Sr has 8 F at 2.45 Å [SrF₈ cube]. F has 4 Sr at 2.45 Å.", "Formation energy: −4.199 eV per atom, from fcc Sr (space group Fm-3m) and F₂ molecules.", "Magnetism: no moments survive from a start with parallel spins.", "Band gap (LDA): 6.96 eV, indirect, from X to Γ. The least direct gap is 7.05 eV, at Γ."]}, "run_times": {"this_calculation": ["LDA single point, 2 runs (3 atoms): 1 s (6×6×6 k-mesh, spin-polarised) and 1 s (9×9×9 k-mesh) on 4 vCPUs (Intel Xeon).", "LDA relaxation (3 atoms, 6×6×6 k-mesh, 4 steps): 2 s on 4 vCPUs (Intel Xeon).", "LDA single point with band energies, 2 runs (3 atoms, 6×6×6 k-mesh): 1 s (bands at 52 k-points) and 1 s (bands at 5 k-points) on 4 vCPUs (Intel Xeon).", "Together these used 24 vCPU-seconds."]}}